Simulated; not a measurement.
{"formula": "Ba3Er2P4S16", "space_group": "Pbcn", "property": "relaxed structure and ground state", "method": {"name": "PBE+D3", "program": "our DFT code", "in_general": "The crystal is relaxed with density functional theory in our DFT code, a plane-wave PAW code, using PBE+D3, with spin. That is PBE, a GGA functional, with the D3(BJ) correction for dispersion forces. DFT starts from a learned potential's guess (PET-MAD or PET-OMat) where that lies near the starting structure, and from the starting structure too where the guess goes far. A few collinear magnetic orders are tried wherever a moment survives, and the relaxation keeps the starting symmetry unless such an order lowers it. All this is at 0 K, for perfectly ordered crystals, without zero-point energy, spin–orbit coupling or a Hubbard U.", "caveats": ["Holding 4f in the core can leave false steps in formation energy against La and Lu, which keep it in the valence. We haven't measured them in PBE+D3. A frozen 4f shell overstates the lanthanides' contraction. In our r²SCAN tests against measured cells, insulators' volumes were typically 2% too large with Pr or Nd and 1 to 2% too small with Dy to Tm, against 0.5% too large with Y, La or Lu.", "Our PAW files hold the 4f electrons of Er in the core, as those of a trivalent ion, so its 4f moments and levels are left out unless a method treats that shell by name."]}, "notes": ["Er is calculated as trivalent, with its 4f electrons held in the core, so their moment and levels are left out. Its PAW file is pslibrary's, regenerated by Quantum ESPRESSO 7.5's atomic code with an added f projector that was set by agreement with VASP.", "Holding 4f in the core can leave false steps in formation energy against La and Lu, which keep it in the valence. We haven't measured them in PBE+D3. A frozen 4f shell overstates the lanthanides' contraction. In our r²SCAN tests against measured cells, insulators' volumes were typically 2% too large with Pr or Nd and 1 to 2% too small with Dy to Tm, against 0.5% too large with Y, La or Lu."], "values": {"volume_Å3_per_atom": 24.05, "density_g_per_cm3": 3.82, "formation_energy_eV_per_atom": -1.245, "band_gap_eV": 2.3, "least_direct_gap_eV": 2.31, "magnetic_order_without_4f_moments": "none"}, "structure": {"cell": {"a": 18.931, "b": 10.171, "c": 12.491}, "sites": [["Ba", "4c", 0, 0.1184, 0.25], ["Ba", "8d", 0.2275, 0.2133, 0.6134], ["Er", "8d", 0.0736, 0.3715, 0.8878], ["P", "8d", 0.1027, 0.4946, 0.1402], ["P", "8d", 0.1309, 0.0597, 0.953], ["S", "8d", 0.0143, 0.3863, 0.0986], ["S", "8d", 0.0301, 0.1196, 0.9158], ["S", "8d", 0.0685, 0.317, 0.6702], ["S", "8d", 0.1469, 0.0676, 0.1172], ["S", "8d", 0.1499, 0.1223, 0.3948], ["S", "8d", 0.1527, 0.4323, 0.2728], ["S", "8d", 0.1694, 0.4956, 0.5128], ["S", "8d", 0.193, 0.2081, 0.8866]], "relaxed_in": "PBE+D3", "starting_structure": "a measured one from the Crystallography Open Database", "before_relaxation": {"space_group": "Pbcn", "cell": {"a": 19.078, "b": 10.241, "c": 12.568}, "sites": [["Ba", "4c", 0, 0.1194, 0.25], ["Ba", "8d", 0.2274, 0.2111, 0.6118], ["Er", "8d", 0.0734, 0.3715, 0.8872], ["P", "8d", 0.1023, 0.4947, 0.1401], ["P", "8d", 0.1311, 0.062, 0.9516], ["S", "8d", 0.0155, 0.3874, 0.0987], ["S", "8d", 0.0315, 0.1196, 0.9151], ["S", "8d", 0.0689, 0.3196, 0.6696], ["S", "8d", 0.1469, 0.0697, 0.1135], ["S", "8d", 0.15, 0.1176, 0.3943], ["S", "8d", 0.1518, 0.4326, 0.2702], ["S", "8d", 0.1676, 0.4948, 0.5137], ["S", "8d", 0.192, 0.2083, 0.8853]]}}, "measured": ["The calculation began from the structure of COD 4000671 (Klawitter et al., Chemistry of Materials, 2005, doi:10.1021/cm051860n)."], "notes_on_the_results": {"notes": ["Relaxed Ba₃Er₂P₄S₁₆: space group Pbcn, 100 atoms in the primitive cell, 24.05 Å³ per atom, 3.82 g/cm³", "Neighbours: Ba1 has 8 S at 3.24 to 3.37 Å [distorted BaS₈ cube]. Ba2 has 9 S at 3.21 to 3.48 Å. Er has 8 S at 2.71 to 2.98 Å. P1 and P2 have 4 S at 2.01 to 2.08 Å. S1 and S3 have 1 P at 2.06 to 2.07 Å, 2 Er at 2.78 to 2.98 Å and 1 Ba at 3.27 to 3.33 Å. S2 and S6 have 1 P at 2.01 to 2.06 Å, 1 Er at 2.71 to 2.88 Å and 1 Ba at 3.24 to 3.36 Å. S4 has 1 P at 2.08 Å and 3 Ba (1 at 3.24, 1 at 3.26 and 1 at 3.28 Å). S5 has 1 P at 2.02 Å and 2 Ba at 3.24 and 3.37 Å. S7 and S8 have 1 P at 2.03 to 2.08 Å, 1 Er at 2.75 to 2.80 Å and 2 Ba at 3.21 to 3.48 Å. The shortest Ba–P distance is 3.81 Å.", "Formation energy: −1.245 eV per atom, from bcc Ba (space group Im-3m), hcp Er (space group P6_3/mmc), black P (space group Cmce; measured enthalpies usually start from red P or else from white P, which lies higher) and orthorhombic S₈ (space group Fddd).", "Magnetism: no moments survive from a start with parallel spins. Er's 4f moment is left out, since its 4f electrons are held in the core.", "Band gap (PBE+D3): 2.30 eV, indirect, from Γ to a point near k = (0, 0.25, 0.25). At their nearest, the two edges' k-points lie 0.20 Å⁻¹ apart. The least direct gap is 2.31 eV, at a point near k = (0, 0, 0.17). Here k is in the reciprocal axes of the conventional cell."]}, "run_times": {"this_calculation": ["The learned potential PET-OMat, first guess at the structure, which DFT may not use (100 atoms): 16 s on 4 vCPUs (AMD EPYC).", "Our DFT code, PBE+D3 single point, 2 runs (100 atoms): 1.9 min (4 k-points, spin-polarised) and 2.0 min (16 k-points) on 16 vCPUs (Intel Xeon).", "Our DFT code, PBE+D3 relaxation (100 atoms, 4 k-points, 9 steps): 7.4 min on 16 vCPUs (Intel Xeon).", "Our DFT code, PBE+D3 single point with band energies, 2 runs (100 atoms, 4 k-points): 6.3 min (bands at 20 k-points) and 24 min (bands at 37 k-points) on 16 vCPUs (Intel Xeon).", "s-dftd3, D3 dispersion energies at several volumes (100 atoms): 1 s on 4 vCPUs (AMD EPYC).", "Together these used 11 vCPU-hours."]}}